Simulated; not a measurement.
{"formula": "RaCu3O4", "space_group": "Cmmm", "property": "electric field gradients and quadrupole couplings", "method": {"name": "r²SCAN+U (U = 3 eV on Cu)", "program": "dft", "known_error": "In our tests on 74 crystals, none a known magnet or with a U, 83 quadrupole couplings lay typically 10% from the measured ones, but small ones can be far off, and in four salts with nearly degenerate d orbitals Fe's Mössbauer splittings were mostly 1.6 to 3 times too large."}, "notes": ["The gradients are for atoms at rest. Vzz is the tensor's principal value of largest size. A coupling is the size of eQVzz/h, for the isotope's tabulated quadrupole moment Q (Stone, IAEA, INDC(NDS)-0833, 2021). A site's number counts its element's sites in the structure's order.", "We haven't compared a gradient at Ra with measurement, so the known error doesn't cover it.", "The gradients are those of the magnetic state, whose order, uneven filling of the orbitals or slight distortion can give a site a gradient or an asymmetry that the structure's symmetry forbids. Where it makes a site's atoms differ, the largest is given. An NQR line leaves out the hyperfine field of that order, which would split it.", "The values leave out spin–orbit coupling.", "The remaining notes are on the crystal's structure and ground state.", "Nearly all the compounds of Ra from which the hull is built are copies of like elements' compounds, so a missing competing phase is likelier than usual.", "In our tests on ten oxides and oxychlorides of divalent Cu, the gap in r²SCAN with a U missed measured ones by 0.4 eV on average, and was from 1.0 too narrow to 0.4 too wide.", "r²SCAN+U can choose the wrong magnetic order, or give one to a crystal that really has none."], "caution": "Some of these results are doubtful; see the notes after them.", "values": {"sites": {"Ra": {"Vzz_1e21_V_per_m2": -36.2, "asymmetry": 0.05}, "Cu1": {"Vzz_1e21_V_per_m2": -3.15, "asymmetry": 0.0, "Vzz_axis": "along c", "isotope": "63Cu", "quadrupole_coupling_size_MHz": 16.8, "highest_NQR_line_MHz": 8.38}, "Cu2": {"Vzz_1e21_V_per_m2": -4.77, "asymmetry": 0.12, "Vzz_axis": "along c", "isotope": "63Cu", "quadrupole_coupling_size_MHz": 25.4, "highest_NQR_line_MHz": 12.7}, "O": {"Vzz_1e21_V_per_m2": 7.38, "asymmetry": 0.81, "isotope": "17O", "quadrupole_coupling_size_MHz": 4.57, "highest_NQR_line_MHz": 1.25}}}, "structure": {"cell": {"a": 5.548, "b": 11.024, "c": 4.141}, "sites": [["Ra", "2a", 0, 0, 0], ["Cu", "2c", 0.5, 0, 0.5], ["Cu", "4j", 0, 0.2474, 0.5], ["O", "8q", 0.241, 0.3718, 0.5]], "relaxed_in": "r²SCAN+U (U = 3 eV on Cu)", "starting_structure": "a guess, made by putting other elements into another crystal's structure, with its cell estimated from like compounds, by learned potentials and a fit to DFT's volumes"}, "ground_state": {"method": "r²SCAN+U", "program": "dft", "energy_above_hull_meV_per_atom": 0, "magnetic_order": "antiferromagnetic"}, "notes_on_the_results": {"notes": ["By Löwdin's projections, Cu1's d orbitals hold 9.35 electrons, and dxy + dx²−y² − (dxz + dyz)/2 − dz² is −0.51, with z along the axis of Vzz; Cu2's d orbitals hold 9.31 electrons, and dxy + dx²−y² − (dxz + dyz)/2 − dz² is −0.56, with z along the axis of Vzz. These counts move charge from anions to cations, so they compare only between sites with like neighbours, and to about 0.03 electron. A positive imbalance makes Vzz more positive, but uneven p orbitals, which aren't counted, often outweigh it.", "Where the asymmetry is near 1, Vzz's sign and axis say little.", "The remaining notes are on the crystal's structure and ground state.", "The electrons with a U may settle in several states, and this is the lowest that a search found in this cell."]}, "run_times": {"this_property": ["r²SCAN+U single point with electric field gradients (16 atoms, 180 k-points, spin-polarised): 11 s on 16 vCPUs (AMD EPYC).", "r²SCAN+U single point (16 atoms, 180 k-points, spin-polarised): 32 s on 16 vCPUs (Intel Xeon).", "Together these used 11 vCPU-minutes."]}}